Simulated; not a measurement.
{"formula": "Zr4AuInN2", "space_group": "P-6m2", "property": "relaxed structure and formation energy", "method": {"name": "r²SCAN", "program": "dft", "known_error": "On compounds other than oxides and halides in our tests, it missed measured formation enthalpies by 0.06 eV per atom and volumes by 1.6% on average. Its competing phases and elements may have used any of our builds. Put on one zero, their energies agreed within 0.13 meV per atom in nine of ten, but about one magnetic run in fifty ended in another state."}, "notes": ["A learned potential took the relaxation's first steps, and DFT finished it. No distortion of lower symmetry was looked for, except any that an order of spins or orbitals brings, so the crystal may be unstable against one.", "The values with spin–orbit coupling rest on a further run, with no atom moved. All the others leave it out.", "The hull is built from a list of measured and predicted phases of these elements, in the same method. Most of those were relaxed by a learned potential and then loosely by DFT, which in a few left the potential's cell as it was.", "In our tests the cohesive energies of 22 transition metals missed by 0.4 eV per atom on average, and a compound carries its elements' errors in proportion.", "The states at the Fermi level are averaged over about 0.1 eV.", "A label such as Zr1 counts that element's sites, in the structure's order.", "Our list of phases has no other structure of this formula, so none was compared."], "structure": {"cell": {"a": 3.306, "c": 14.372}, "sites": [["Zr", "2g", 0, 0, 0.3281], ["Zr", "2h", "1/3", "2/3", 0.1557], ["Au", "1a", 0, 0, 0], ["In", "1d", "1/3", "2/3", 0.5], ["N", "2i", "2/3", "1/3", 0.2413]], "relaxed_in": "r²SCAN", "before_relaxation": {"source": "a calculated one from the Open Quantum Materials Database", "space_group": "P-6m2", "cell": {"a": 3.314, "c": 14.439}, "sites": [["Zr", "2g", 0, 0, 0.3294], ["Zr", "2h", "1/3", "2/3", 0.157], ["Au", "1a", 0, 0, 0], ["In", "1d", "1/3", "2/3", 0.5], ["N", "2i", "2/3", "1/3", 0.2431]]}}, "values": {"formation_energy_eV_per_atom": -1.217, "energy_above_hull_meV_per_atom": 55, "cohesive_energy_eV_per_atom": 5.99, "band_gap_eV": 0.0, "states_at_fermi_level_per_eV_per_atom": 0.41, "unenhanced_sommerfeld_coefficient_mJ_per_K2_per_mol_of_atoms": 0.96, "density_g_per_cm3": 8.6, "volume_Å3_per_atom": 17.01, "magnetic_order": "none", "formation_energy_with_spin_orbit_eV_per_atom": -1.227, "band_gap_with_spin_orbit_eV": 0.0, "states_at_fermi_level_with_spin_orbit_per_eV_per_atom": 0.43, "dimensions_of_bonding": 3, "is_polar": false, "nearest_neighbours_Å": {"Zr–N": 2.27, "Zr–Au": 2.94, "Zr–In": 3.12}, "neighbours": {"Zr1": "3 N at 2.28 Å, 3 In at 3.12 Å and 9 Zr (3 at 3.13 and 6 at 3.31 Å)", "Zr2": "3 N at 2.27 Å, 3 Au at 2.94 Å and 9 Zr (3 at 3.13 and 6 at 3.31 Å)", "Au": "6 Zr at 2.94 Å and 6 Au at 3.31 Å [anticuboctahedron]", "In": "6 Zr at 3.12 Å and 6 In at 3.31 Å [anticuboctahedron]", "N": "6 Zr (3 at 2.27 and 3 at 2.28 Å) [NZr₆ octahedron, angles 87 to 93°]"}, "lowest_mixture_of_other_formulas": [{"formula": "Zr2AuN", "space_group": "Cmcm", "share_of_atoms": 0.5, "formation_energy_eV_per_atom": -1.321, "structure_is_from": "Alexandria"}, {"formula": "Zr2InN", "space_group": "P6_3/mmc", "share_of_atoms": 0.5, "formation_energy_eV_per_atom": -1.223, "structure_is_from": "the Materials Project"}], "energy_above_that_mixture_meV_per_atom": 55}, "notes_on_the_results": {"notes": ["Through its 3 N, each Zr shares edges with 3 Zr, and corners with 9 Zr (Zr–N–Zr 93 to 180°). That count leaves out Au and In.", "The formation energy is relative to ω-Zr (lower in r²SCAN than its usual form), fcc Au, tetragonal In and N₂ molecules.", "No lower state came from starting with parallel spins."]}, "run_times": {"relaxation_and_ground_state": ["The learned potential PET-MAD, first guess at the structure, which DFT may not use (8 atoms): 14 s on 4 vCPUs (AMD EPYC).", "r²SCAN single point, 5 runs (8 atoms): from 8 s (363 k-points, light settings) to 19 s (900 k-points) on 4 vCPUs (AMD EPYC), summing to 69 s.", "r²SCAN relaxation (8 atoms, 363 k-points, 5 steps): 16 s on 4 vCPUs (AMD EPYC).", "r²SCAN relaxation (8 atoms, 900 k-points, 4 steps): 10 s on 16 vCPUs (AMD EPYC).", "r²SCAN single point with band energies (8 atoms, 432 k-points, bands at 150 k-points): 26 s on 4 vCPUs (AMD EPYC).", "r²SCAN single point with density of states (8 atoms, 162 k-points, 1,296-point k-mesh for the density of states): 15 s on 4 vCPUs (AMD EPYC).", "r²SCAN+SOC single point with density of states (8 atoms, 162 k-points, 1,296-point k-mesh for the density of states): 18 s on 16 vCPUs (AMD EPYC).", "Together these used 17 vCPU-minutes."]}}